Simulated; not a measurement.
{"material": "amorphous SiO₂/largely crystalline HfO₂ with an oxide layer of 75% Mo and 25% Dy", "family": "dipole layers between amorphous silica and largely crystalline hafnia", "design": {"dopant": "Mo", "codopant": "Dy", "share": 25}, "added_cations_1e14_per_cm2": {"Dy": 1.81, "Mo": 5.44}, "method": "Learned potentials made this structure. NEP89 quenched the two films, and PET-MAD relaxed them, and then, with every mass set to 25 u, melted the middle of the stack at 5000 K, held it at 3200 K for 4.5 ps, cooled it to 1400 K in 9 ps and then to 100 K, and relaxed it. r²SCAN in our DFT code at 500 eV (PAW, Γ point, dipole correction) then relaxed it for up to 12 steps, towards 0.12 eV/Å. Atoms tagged 0 stayed where the potentials put them, and those tagged 2 moved as one body. The undoped stacks' and crystalline oxides' values were calculated beforehand in our DFT code, with the same PAW files. A threshold shift is the vacuum step of a blank, which is the same stack with a layer of HfO₂, less this stack's. The learned potential is poor for open 4f shells, so it melted Y in place of Dy, and only the DFT relaxation tells the two apart. There Dy is trivalent, with its 4f electrons held in the core, so their levels are left out of the gap.", "check_against_measurements": "This method missed its check: for six elements, differences between mean shifts were 0.32 V off, where 0.25 was allowed and predicting no change gives 0.44. That supports a large change's direction, and not its size. The other quantities are unchecked. Measured with Dy alone, in other stacks: about −0.25 V from a 1 nm cap, of which an unknown share reached the interface (Van Elshocht et al., Journal of Vacuum Science and Technology B 27, 209, 2009). No measured shift was compared for Mo.", "limits": "There is no silicon channel, gate metal or fixed charge, and the layer was put at the interface by hand. The potentials have no explicit long-range electrostatics. PET-MAD's energies favour large dipoles more than r²SCAN's do, so it probably exaggerates differences between layers. The slab's free faces can set its gap. The melt's height is fixed by an assumed volume for each oxide, which the added thickness mostly repeats.", "note": "This is one small glass. Its step scatters from glass to glass by 0.6 to 1.2 V, depending on the layer, so only the mean of many is a prediction. A state's shares are as our DFT code divides it among the atoms, and another division would give other shares.", "caution": "Some of these results are doubtful; see the notes after them.", "zero_of_the_shifts": "The blank only adds HfO₂ to HfO₂, which should shift nothing, yet its vacuum step lies 0.26 ± 0.05 V from that of the stack with no layer, for an unknown cause. So the zero of these shifts is unsure by about that much, and those from the blank were mostly more negative than the measured ones. This layer's mean shift is negative from the blank and positive from the stack with no layer, so the calculation doesn't show which way it moves a threshold.", "threshold_shift_of_all_cells_V": {"mean": -0.153, "standard_error": 0.077, "cells": 123, "mean_from_the_stack_with_no_layer": 0.105}, "r2SCAN": {"vacuum_step_hafnia_less_silica_eV": -1.933, "slab_gap_eV": 1.923, "highest_filled_state_shares": {"O": 0.94, "Si": 0.04, "Hf": 0.0, "Mo": 0.0, "Dy": 0.02}, "lowest_empty_state_shares": {"O": 0.36, "Si": 0.0, "Hf": 0.04, "Mo": 0.59, "Dy": 0.0}, "threshold_shift_V": 0.373, "largest_force_left_eV_per_angstrom": 0.174, "dopants": {"Dy": {"effective_coordination_number": 4.68, "oxygen_bond_angstrom": 2.231, "share_of_its_oxygens_on_Si": 0.27, "share_of_its_oxygens_on_Hf": 0.36}, "Mo": {"effective_coordination_number": 4.11, "oxygen_bond_angstrom": 1.803, "share_of_its_oxygens_on_Si": 0.12, "share_of_its_oxygens_on_Hf": 0.54}}, "Si_O_Si_bridges": 45, "oxygens_on_one_Si": 6, "O_O_bonds": 0}, "structure_from_the_learned_potentials": {"cell_angstrom": [10.5, 10.5, 30.0], "elements": "O O Si O O O O Si Si O O Si O O O Si O O Si Si Si O O Si O O O Si O O Si Si O O O O O Si Si O O O Si Si O O Si O O Si O O O O O O O O O Si O Si Si O O O O Si Si O O Si O Hf O Hf O Hf Hf O O Hf Hf O O O O Hf O O O O O O O Hf O Hf O Hf O Hf O O Hf O O Hf O O O Hf O Hf O O O O O Hf O O O Hf O O O O Hf Hf O Hf Hf Hf O O O Hf O O O O O Hf O O O O O O Mo O O O O O O O Mo O O O O Dy O Mo Mo O Dy O Mo Mo O", "tags": "01110100010100111001001000001100110001001010111011101010000110101111011111221112112122221122211211111212211122222222111112111212122112122221122211111111111111111111111111111", "positions_angstrom": [[2.293, 9.936, 6.995], [7.83, 0.517, 9.698], [3.869, 6.323, 11.29], [3.215, 4.942, 10.794], [10.026, 10.475, 7.2], [9.52, 5.702, 11.731], [7.614, 9.796, 5.892], [3.198, 8.731, 6.401], [0.568, 2.601, 8.468], [3.5, 1.364, 12.264], [9.346, 1.275, 5.104], [1.966, 8.219, 12.667], [1.461, 1.271, 8.476], [9.196, 4.045, 5.235], [5.596, 2.845, 11.766], [6.485, 6.088, 9.601], [6.586, 7.05, 14.413], [6.15, 9.936, 8.047], [1.002, 10.329, 7.895], [6.953, 3.647, 11.498], [3.392, 6.002, 7.277], [3.493, 7.612, 7.554], [7.421, 4.573, 12.769], [0.441, 7.893, 5.601], [5.853, 1.203, 6.086], [0.282, 7.858, 7.242], [1.754, 5.787, 7.344], [6.083, 5.442, 6.543], [7.877, 6.875, 9.962], [5.251, 0.528, 10.442], [0.398, 6.431, 8.053], [9.341, 2.633, 6.024], [6.727, 4.582, 10.18], [3.739, 2.59, 9.88], [2.081, 8.043, 5.329], [0.166, 2.857, 6.926], [4.703, 9.292, 5.919], [3.077, 3.989, 9.491], [6.062, 10.117, 6.431], [10.09, 9.16, 5.019], [4.682, 4.593, 19.365], [6.029, 2.026, 8.546], [10.072, 7.447, 14.734], [9.2, 10.286, 5.795], [0.772, 9.496, 9.3], [1.51, 3.763, 9.102], [0.186, 9.623, 10.81], [9.614, 5.577, 7.457], [9.955, 0.54, 11.102], [4.477, 1.825, 11.121], [9.719, 2.454, 9.33], [6.267, 6.156, 7.986], [1.34, 4.63, 19.407], [4.55, 5.86, 6.076], [2.56, 7.29, 11.459], [10.116, 6.56, 5.089], [7.469, 5.895, 5.769], [5.995, 3.833, 6.546], [8.076, 2.392, 7.004], [6.289, 0.564, 9.217], [0.294, 6.743, 16.064], [9.087, 5.544, 5.88], [8.906, 1.522, 10.361], [3.85, 4.76, 8.247], [0.781, 7.632, 13.635], [9.668, 8.376, 11.108], [5.123, 6.708, 10.291], [9.374, 6.866, 10.606], [6.465, 2.39, 7.029], [8.162, 2.563, 11.347], [0.135, 6.538, 9.609], [8.924, 5.091, 13.116], [8.284, 7.517, 19.322], [6.504, 3.464, 19.547], [4.762, 0.555, 22.971], [8.254, 1.816, 24.55], [1.228, 9.097, 20.271], [1.242, 6.072, 20.878], [3.037, 3.323, 19.545], [6.5, 2.968, 24.979], [2.47, 0.142, 18.972], [4.788, 0.774, 20.884], [10.0, 4.402, 23.448], [8.169, 4.706, 19.392], [4.761, 5.804, 22.966], [10.007, 0.526, 24.924], [1.25, 0.56, 22.967], [4.756, 7.064, 24.547], [10.101, 4.443, 17.632], [4.91, 9.859, 19.484], [10.009, 8.217, 24.977], [8.257, 8.532, 23.164], [4.759, 8.531, 23.159], [6.652, 9.954, 21.326], [9.103, 6.253, 14.203], [4.755, 1.816, 24.55], [6.713, 1.911, 21.104], [4.723, 5.991, 20.815], [6.437, 4.615, 21.279], [6.546, 8.596, 19.682], [0.929, 2.087, 19.303], [1.251, 1.817, 24.549], [2.969, 7.149, 20.823], [1.251, 3.284, 23.157], [1.253, 7.067, 24.544], [3.182, 9.967, 21.374], [9.999, 4.612, 21.26], [1.393, 0.847, 17.469], [6.51, 0.526, 24.922], [4.754, 3.278, 23.155], [3.003, 5.775, 24.909], [10.007, 9.654, 23.451], [8.25, 5.81, 22.967], [3.002, 4.397, 23.445], [8.251, 3.283, 23.159], [1.245, 5.808, 22.964], [6.606, 8.555, 17.514], [3.006, 4.658, 21.323], [4.913, 7.382, 19.161], [9.927, 8.718, 19.534], [3.23, 8.334, 17.513], [3.004, 8.214, 24.975], [2.991, 1.944, 21.008], [9.906, 3.483, 19.566], [3.123, 2.374, 17.624], [6.504, 5.775, 24.923], [4.946, 6.3, 16.542], [6.504, 8.216, 24.981], [3.16, 8.764, 19.53], [6.51, 9.65, 23.453], [8.262, 0.559, 22.968], [1.407, 0.604, 20.785], [8.256, 6.096, 20.864], [6.502, 4.401, 23.45], [5.943, 8.88, 12.566], [10.002, 2.968, 24.977], [3.004, 0.525, 24.918], [8.256, 7.064, 24.551], [3.003, 2.966, 24.975], [10.266, 10.019, 17.869], [9.704, 1.893, 21.127], [1.256, 8.534, 23.153], [10.0, 5.776, 24.919], [3.007, 9.65, 23.45], [8.092, 10.139, 19.287], [4.914, 8.845, 15.37], [4.509, 1.931, 15.295], [2.34, 5.162, 17.031], [9.254, 8.701, 15.283], [2.178, 0.116, 15.94], [4.909, 7.914, 16.97], [0.791, 7.058, 18.816], [4.93, 2.104, 19.34], [3.229, 8.71, 13.545], [9.681, 9.975, 21.201], [0.758, 1.296, 13.785], [0.364, 2.349, 16.254], [8.708, 1.158, 15.097], [5.27, 7.814, 13.687], [5.971, 0.644, 17.144], [8.251, 2.162, 19.191], [1.355, 9.532, 11.932], [6.483, 7.157, 21.127], [8.278, 9.984, 16.683], [4.524, 6.316, 12.784], [10.091, 2.175, 14.679], [8.24, 0.872, 20.742], [9.716, 3.772, 13.763], [3.168, 0.39, 14.093], [10.022, 7.155, 21.085], [4.943, 2.049, 16.992], [0.818, 5.738, 17.484], [6.059, 3.382, 17.367]]}, "structure_after_r2SCAN": {"cell_angstrom": [10.5, 10.5, 30.0], "elements": "O O Si O O O O Si Si O O Si O O O Si O O Si Si Si O O Si O O O Si O O Si Si O O O O O Si Si O O O Si Si O O Si O O Si O O O O O O O O O Si O Si Si O O O O Si Si O O Si O Hf O Hf O Hf Hf O O Hf Hf O O O O Hf O O O O O O O Hf O Hf O Hf O Hf O O Hf O O Hf O O O Hf O Hf O O O O O Hf O O O Hf O O O O Hf Hf O Hf Hf Hf O O O Hf O O O O O Hf O O O O O O Mo O O O O O O O Mo O O O O Dy O Mo Mo O Dy O Mo Mo O", "tags": "01110100010100111001001000001100110001001010111011101010000110101111011111221112112122221122211211111212211122222222111112111212122112122221122211111111111111111111111111111", "positions_angstrom": [[2.293, 9.936, 6.995], [7.848, 0.527, 9.689], [3.957, 6.338, 11.241], [3.246, 4.974, 10.782], [10.026, 10.475, 7.2], [9.547, 5.759, 11.722], [7.614, 9.796, 5.892], [3.198, 8.731, 6.401], [0.568, 2.601, 8.468], [3.625, 1.376, 12.323], [9.346, 1.275, 5.104], [2.143, 8.307, 12.602], [1.461, 1.271, 8.476], [9.196, 4.045, 5.235], [5.646, 2.905, 11.751], [6.566, 6.095, 9.581], [6.94, 7.214, 13.965], [6.15, 9.936, 8.047], [1.002, 10.329, 7.895], [7.032, 3.675, 11.518], [3.392, 6.002, 7.277], [3.493, 7.612, 7.554], [7.516, 4.587, 12.8], [0.441, 7.893, 5.601], [5.853, 1.203, 6.086], [0.282, 7.858, 7.242], [1.754, 5.787, 7.344], [6.083, 5.442, 6.543], [7.935, 6.923, 9.924], [5.285, 0.562, 10.452], [0.398, 6.431, 8.053], [9.341, 2.633, 6.024], [6.841, 4.607, 10.191], [3.735, 2.607, 9.915], [2.081, 8.043, 5.329], [0.166, 2.857, 6.926], [4.703, 9.292, 5.919], [3.076, 4.001, 9.494], [6.062, 10.117, 6.431], [10.09, 9.16, 5.019], [5.26, 4.762, 19.124], [6.029, 2.026, 8.546], [10.32, 7.468, 14.64], [9.2, 10.286, 5.795], [0.79, 9.486, 9.284], [1.513, 3.76, 9.112], [0.248, 9.64, 10.804], [9.614, 5.577, 7.457], [9.993, 0.545, 11.076], [4.53, 1.867, 11.124], [9.718, 2.472, 9.328], [6.267, 6.156, 7.986], [1.929, 4.799, 19.174], [4.55, 5.86, 6.076], [2.735, 7.39, 11.384], [10.116, 6.56, 5.089], [7.469, 5.895, 5.769], [5.995, 3.833, 6.546], [8.076, 2.392, 7.004], [6.308, 0.57, 9.211], [0.66, 6.84, 15.942], [9.087, 5.544, 5.88], [8.931, 1.521, 10.36], [3.85, 4.76, 8.247], [0.966, 7.612, 13.496], [9.717, 8.41, 11.126], [5.207, 6.711, 10.258], [9.419, 6.915, 10.598], [6.465, 2.39, 7.029], [8.2, 2.55, 11.371], [0.173, 6.553, 9.61], [9.023, 5.134, 13.117], [8.85, 7.668, 19.108], [7.087, 3.61, 19.34], [5.34, 0.723, 22.742], [8.832, 1.984, 24.321], [1.776, 9.277, 20.076], [1.808, 6.232, 20.651], [3.612, 3.479, 19.314], [7.078, 3.136, 24.75], [3.006, 0.289, 18.72], [5.365, 0.925, 20.667], [10.578, 4.57, 23.219], [8.754, 4.841, 19.198], [5.339, 5.972, 22.737], [10.585, 0.694, 24.696], [1.828, 0.728, 22.738], [5.334, 7.232, 24.318], [10.678, 4.521, 17.438], [5.461, 10.0, 19.285], [10.587, 8.385, 24.748], [8.835, 8.7, 22.935], [5.337, 8.699, 22.93], [7.231, 10.115, 21.094], [9.316, 6.25, 14.242], [5.333, 1.984, 24.321], [7.308, 2.058, 20.903], [5.28, 6.142, 20.58], [6.999, 4.774, 21.057], [7.101, 8.738, 19.462], [1.541, 2.269, 19.032], [1.829, 1.985, 24.32], [3.53, 7.309, 20.603], [1.829, 3.452, 22.929], [1.831, 7.235, 24.315], [3.747, 10.137, 21.148], [10.597, 4.761, 21.038], [1.9, 1.0, 17.207], [7.088, 0.694, 24.693], [5.332, 3.446, 22.926], [3.581, 5.943, 24.681], [10.585, 9.822, 23.222], [8.828, 5.978, 22.738], [3.58, 4.565, 23.216], [8.829, 3.451, 22.931], [1.823, 5.976, 22.735], [7.108, 8.66, 17.297], [3.593, 4.813, 21.091], [5.458, 7.532, 18.916], [10.506, 8.857, 19.301], [3.749, 8.461, 17.299], [3.582, 8.382, 24.747], [3.552, 2.101, 20.775], [10.49, 3.621, 19.352], [3.751, 2.566, 17.386], [7.082, 5.943, 24.694], [5.442, 6.45, 16.233], [7.082, 8.384, 24.752], [3.698, 8.935, 19.319], [7.088, 9.818, 23.224], [8.84, 0.727, 22.74], [1.964, 0.793, 20.541], [8.831, 6.254, 20.64], [7.08, 4.569, 23.221], [5.854, 8.997, 12.301], [10.58, 3.136, 24.748], [3.582, 0.693, 24.689], [8.834, 7.232, 24.322], [3.581, 3.134, 24.746], [10.842, 10.147, 17.659], [10.354, 2.005, 20.89], [1.834, 8.702, 22.924], [10.578, 5.944, 24.691], [3.585, 9.818, 23.222], [8.639, 10.28, 19.052], [5.381, 8.997, 15.146], [5.247, 2.072, 15.077], [2.866, 5.346, 16.753], [9.567, 8.763, 15.183], [2.77, 0.402, 15.66], [5.419, 8.039, 16.757], [1.358, 7.198, 18.623], [5.502, 2.274, 19.166], [3.404, 8.709, 13.535], [10.2, 10.107, 20.977], [0.634, 1.255, 13.565], [0.682, 2.338, 16.081], [8.802, 1.289, 15.096], [5.46, 7.842, 13.469], [6.457, 0.737, 17.026], [8.84, 2.287, 19.001], [1.468, 9.57, 11.861], [7.042, 7.308, 20.897], [8.722, 10.132, 16.567], [4.642, 6.307, 12.733], [10.22, 2.228, 14.576], [8.829, 1.02, 20.515], [9.867, 3.824, 13.678], [4.077, 0.301, 14.058], [10.592, 7.308, 20.879], [5.547, 2.212, 16.788], [1.351, 5.858, 17.29], [6.716, 3.496, 17.195]]}, "notes_on_the_results": {"known_limit": "Where our DFT code holds a lanthanide's 4f shell in the core, it uses pslibrary's PAW files with an added f projector. That projector was set by agreement with VASP, so a repeat in VASP isn't wholly independent. "}, "run_times": ["melt and quench of 2 cells with the learned potential PET-MAD, 64 runs (173 atoms): 3,286 to 8,444 s each on 4 vCPUs (AMD EPYC, Intel Xeon).", "r²SCAN relaxation in our DFT code, 126 runs (173 atoms): 131 to 970 s each on 16 vCPUs (AMD EPYC, Intel Xeon).", "HSE06 single point in our DFT code, 4 runs (173 atoms): 811 to 1,374 s each on 16 vCPUs (AMD EPYC, Intel Xeon)."]}